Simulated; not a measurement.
{"formula": "Cu2CoTi3S8", "space_group": "R-3m", "property": "plasma frequency and Fermi velocity", "method": {"name": "r²SCAN", "program": "The DFT code and BoltzTraP2 26.3.1", "known_error": "In our tests on 28 metals, its plasma frequencies missed the measured ones by 13% in the median and were mostly too high, most of all in the magnets Fe and FeSn, at 1.7 and 2.6 times the measured."}, "notes": ["BoltzTraP2 interpolated the bands from 231 irreducible k-points. The sums over the Fermi surface are at 300 K, without spin–orbit coupling. The plasma frequency is Drude's, unscreened. All electrons are taken to have one mean free path λ, which isn't calculated. Correlations that make electrons heavier are left out.", "These are the figures of the magnetic order that is given, and can change much with that order.", "The remaining notes are on the crystal's structure and ground state.", "Without a U, r²SCAN can turn an insulating sulfide or selenide with moments into a metal, as r²SCAN did GaV₄S₈ in our tests, though most such metals had no gap in HSE06 either.", "r²SCAN can give a metal moments that are too large, or that the real one lacks, and can choose the wrong order."], "values": {"plasma_frequency_eV": 1.72, "rms_fermi_velocity_1e5_m_per_s": 2.43, "resistivity_times_mean_free_path_1e-16_ohm_m2": 42.4, "lowest_plasma_frequency_eV": 1.48, "highest_plasma_frequency_eV": 2.13, "resistivity_times_mean_free_path_along_best_axis_1e-16_ohm_m2": 29.4, "resistivity_times_mean_free_path_along_worst_axis_1e-16_ohm_m2": 54.5, "spin_polarisation_of_current_percent": 78}, "structure": {"cell": {"a": 6.967, "c": 17.226}, "sites": [["Cu", "6c", 0, 0, 0.3764], ["Co", "3a", 0, 0, 0], ["Ti", "9d", 0.5, 0, 0.5], ["S", "6c", 0, 0, 0.2461], ["S", "18h", 0.1557, 0.8443, 0.0823]], "relaxed_in": "r²SCAN", "starting_structure": "a calculated one from the Materials Project"}, "ground_state": {"method": "r²SCAN", "program": "dft", "energy_above_hull_meV_per_atom": 25, "magnetic_order": "ferromagnetic"}, "notes_on_the_results": {"notes": ["The plasma frequency is 1.48 eV in the ab plane and 2.13 along c, with a root mean square of 1.72.", "The resistivity times λ is 54.5 × 10⁻¹⁶ Ω m² in the ab plane and 29.4 along c, with a harmonic mean of 42.4.", "The mean plasma frequency is 1.63 eV for the majority spin and 0.57 eV for the minority spin, which add in squares. In these sums the two spins have 0.30 and 0.03 states per eV and atom, with root-mean-square velocities of 2.41 and 2.57 × 10⁵ m/s. With one relaxation time, the current's spin polarisation is 78%, in favour of the majority spin."]}, "run_times": {"this_property": ["r²SCAN single point with band energies, 5 runs (14 atoms, 7×7×7 k-mesh, spin-polarised): from 16 s (bands at 44 k-points) to 57 s (bands at 320 k-points) on 16 vCPUs (AMD EPYC), summing to 3.0 min.", "BoltzTraP2, band interpolation and Boltzmann transport, 3 runs (14 atoms, 14 bands): from 4 s (44 irreducible k-points) to 4 s (231 irreducible k-points) on 4 vCPUs (AMD EPYC), summing to 12 s.", "Together these used 50 vCPU-minutes."]}}